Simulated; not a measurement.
{"formula": "GaNb2Te4", "space_group": "P2_1/c", "property": "relaxed structure and formation energy", "method": {"name": "r²SCAN+rVV10", "program": "dft", "known_error": "On layered crystals in our tests, it missed measured formation enthalpies by 0.08 eV per atom and volumes by 1.9% on average. Its competing phases and elements may have used any of our builds. Put on one zero, their energies agreed within 0.13 meV per atom in nine of ten, but about one magnetic run in fifty ended in another state."}, "notes": ["A learned potential took the relaxation's first steps, and DFT finished it. No distortion of lower symmetry was looked for, except any that an order of spins or orbitals brings, so the crystal may be unstable against one.", "The values with spin–orbit coupling rest on a further run, with no atom moved. All the others leave it out.", "The hull is built from a list of measured and predicted phases of these elements, in the same method. Most of those were relaxed by a learned potential and then loosely by DFT, which in a few left the potential's cell as it was.", "In our tests the cohesive energies of 22 transition metals missed by 0.4 eV per atom on average, and a compound carries its elements' errors in proportion.", "The states at the Fermi level are averaged over about 0.1 eV.", "A label such as Nb1 counts that element's sites, in the structure's order.", "The formation energy is relative to α-Ga, bcc Nb and trigonal Te.", "Our list of phases has no other structure of this formula, so none was compared."], "values": {"formation_energy_eV_per_atom": -0.556, "energy_above_hull_meV_per_atom": 0, "cohesive_energy_eV_per_atom": 4.36, "band_gap_eV": 0.0, "states_at_fermi_level_per_eV_per_atom": 0.41, "unenhanced_sommerfeld_coefficient_mJ_per_K2_per_mol_of_atoms": 0.96, "density_g_per_cm3": 6.87, "volume_Å3_per_atom": 26.45, "magnetic_order": "none", "formation_energy_with_spin_orbit_eV_per_atom": -0.551, "band_gap_with_spin_orbit_eV": 0.0, "states_at_fermi_level_with_spin_orbit_per_eV_per_atom": 0.41, "dimensions_of_bonding": 2, "is_polar": false, "nearest_neighbours_Å": {"Ga–Te": 2.76, "Nb–Te": 2.81}, "neighbours": {"Ga": "4 Te (1 at 2.76 and 3 at 2.77 Å) and 4 Nb (2 at 2.83, 1 at 2.88 and 1 at 2.89 Å)", "Nb1 and Nb2": "6 Te at 2.81 to 2.97 Å, 2 Ga at 2.83 to 2.89 Å and 3 Nb (1 at 2.92 and 2 at 3.57 to 3.58 Å) [NbTe₆ trigonal prism]", "Te1, Te2, Te3 and Te4": "1 Ga at 2.76 to 2.77 Å and 3 Nb at 2.81 to 2.97 Å"}, "lowest_mixture_of_other_formulas": [{"formula": "GaNb3Te6", "space_group": "Pnma", "share_of_atoms": 0.915, "formation_energy_eV_per_atom": -0.549, "structure_is_by_analogy": true}, {"formula": "GaTe", "space_group": "C2/m", "share_of_atoms": 0.045, "formation_energy_eV_per_atom": -0.416, "structure_is_from": "the Materials Project"}, {"formula": "Nb5Ga13", "space_group": "Cmmm", "share_of_atoms": 0.04, "formation_energy_eV_per_atom": -0.384, "structure_is_from": "the Materials Project"}], "energy_above_that_mixture_meV_per_atom": -20}, "structure": {"cell": {"a": 6.523, "b": 8.082, "c": 14.776, "beta": 108.04}, "sites": [["Ga", "4e", 0.25, 0.124, 0.2493], ["Nb", "4e", 0.1447, 0.7162, 0.7495], ["Nb", "4e", 0.3546, 0.0358, 0.7506], ["Te", "4e", 0.058, 0.0103, 0.3806], ["Te", "4e", 0.1259, 0.5117, 0.3817], ["Te", "4e", 0.3744, 0.7359, 0.119], ["Te", "4e", 0.4428, 0.2389, 0.1188]], "relaxed_in": "r²SCAN+rVV10", "before_relaxation": {"source": "a guess, made by putting other elements into another crystal's structure, and relaxing or resizing it with learned potentials", "space_group": "P2_1/c", "cell": {"a": 6.532, "b": 8.1, "c": 15.54, "beta": 106.97}, "sites": [["Ga", "4e", 0.2497, 0.125, 0.2494], ["Nb", "4e", 0.1407, 0.7179, 0.7501], ["Nb", "4e", 0.3588, 0.0323, 0.75], ["Te", "4e", 0.0469, 0.0081, 0.3755], ["Te", "4e", 0.128, 0.5076, 0.3757], ["Te", "4e", 0.3726, 0.7416, 0.1247], ["Te", "4e", 0.4531, 0.2423, 0.1241]]}}, "notes_on_the_results": {"notes": ["Through its 4 Te, Ga shares edges with 6 Nb. Through its 6 Te, each Nb shares a face with 1 Nb, and edges with 3 Ga and 4 Nb.", "The strongest bonds, judged by their lengths, form layers, and the shortest contact between those is Te–Te at 3.84 Å.", "No lower state came from starting with parallel or opposed spins.", "Its Fermi level lies about 0.6 eV below a gap of about 0.4 eV, with 4 holes between them for every 28 atoms."]}, "run_times": {"relaxation_and_ground_state": ["The learned potential PET-MAD, first guess at the structure, which DFT may not use (28 atoms): 12 s on 4 vCPUs (AMD EPYC).", "r²SCAN+rVV10 single point, 11 runs: from 15 s (28 atoms, 48 k-points, light settings) to 66 s (56 atoms, 24 k-points, spin-polarised, light settings) on 16 vCPUs (Intel Xeon), summing to 6.5 min.", "r²SCAN+rVV10 relaxation, 2 runs (28 atoms): 29 s (120 k-points, 2 steps) and 42 s (60 k-points, 8 steps) on 16 vCPUs (Intel Xeon).", "r²SCAN+rVV10 single point with band energies (28 atoms, 72 k-points, bands at 110 k-points): 69 s on 16 vCPUs (Intel Xeon).", "r²SCAN+rVV10 single point with density of states (28 atoms, 30 k-points, 240-point k-mesh for the density of states): 39 s on 16 vCPUs (Intel Xeon).", "r²SCAN+rVV10+SOC single point with density of states (28 atoms, 30 k-points, 240-point k-mesh for the density of states): 2.0 min on 16 vCPUs (Intel Xeon).", "Together these used 3.1 vCPU-hours."]}}